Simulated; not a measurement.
{"formula": "PtAs2", "space_group": "Pa-3", "property": "the elastic constants, and the bulk, shear and Young's moduli", "method": {"name": "small strains, starting from the crystal as relaxed in r²SCAN", "program": "our DFT code", "run_in": "r²SCAN", "as_run": ["Our DFT code strained the relaxed crystal, in r²SCAN."], "in_general": "The cell is strained slightly along each independent direction, its atoms are relaxed, and the elastic constants are read from the stresses, in the ground state's own method and magnetic order. The moduli are Hill's means for a dense polycrystal at 0 K. They say how a perfect crystal gives at first, and nothing of when it yields or breaks. Our DFT code, VASP or ABINIT gives the forces and stresses, and our own scripts fit the constants to them. Outside our DFT code they also relax the atoms, and they correct VASP's stress for its cutoff."}, "notes": ["Our DFT code strained the relaxed crystal, in r²SCAN."], "structure": {"cell": {"a": 6.009}, "sites": [["Pt", "4a", 0, 0, 0], ["As", "8c", 0.384, 0.384, 0.384]], "relaxed_in": "r²SCAN", "starting_structure": "a measured one from the Crystallography Open Database"}, "values": {"bulk_modulus_in_GPa": 153, "shear_modulus_in_GPa": 99, "Young's_modulus_in_GPa": 245}, "notes_on_the_results": {"notes": ["Elastic constants in GPa (atoms relaxed under strains of about 1%): C₁₁ = 332, C₁₂ = 62.7, C₄₄ = 80.8.", "A polycrystal, by Hill's mean: bulk modulus 153 GPa, shear modulus 99.3 GPa, Young's modulus 245 GPa, Poisson's ratio 0.23."]}, "run_times": {"this_calculation": ["Our DFT code, r²SCAN relaxation in a fixed cell for the elastic constants, 2 runs (12 atoms, 11×11×11 k-mesh, 4 steps): 1.7 to 6.2 min each on 16 vCPUs."]}}